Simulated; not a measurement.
{"material": "YSe on 4H-SiC(0001)", "family": "contacts to silicon carbide", "design": {"semiconductor": "4H-SiC", "face": "(0001)", "contact": "YSe"}, "name": "YSe on 4H-SiC(0001)", "semiconductor": "4H-SiC", "semiconductor_face": "(0001)", "contact": "YSe", "contact_structure": "relaxed from COD 1538958", "contact_space_group": "Fm-3m", "spin": "none, so any magnetic order is left out", "terminating_element": null, "segregated_element": null, "method": "Periodic cells of alternating semiconductor and contact, each with two interfaces and its own orientation of the contact, which takes the strain. The learned potential PET-MAD chose each cell's endings and arrangement. Our DFT code then relaxed all but the semiconductor's middle in r²SCAN (PAW, 480 eV). A barrier joins r²SCAN's Fermi level to the bulk's HSE06 band edges through the electrostatic potential in that middle, with spin–orbit coupling in the valence edge. It is the named face's, and the interface energy is the mean of that face's and the opposite one's. The interface energy is against the bulk semiconductor and the strained contact, whose strain energy is the learned potential's, at the chemical potentials given, which are in the middle of any range that is left free, and against the pure element for any added atoms. That with no reservoir has each cell at the potentials that favour it least, of those that the two crystals allow. A relaxation has settled once its forces are under 0.12 eV/Å and the next step promises under 0.03 eV, or once they are under 0.35 eV/Å and two steps have gained under 0.03 eV.", "check_against_measurements": {"summary": "This method failed its comparison with measurements on such contacts. Against 8 published barriers of cleanly laid or reacted contacts on bare 6H-SiC, it was 0.39 eV off (root mean square), and 0.18 eV too high on average. Seven more, on oxygen-covered 3C-SiC, were 0.71 eV too low. Over all 15, the difference between two contacts was 0.51 eV off, which is worse than the 0.41 eV of predicting none, and had the right sign in only 12 of 23 pairs that differ by 0.2 eV or more. Most compounds, and interface energies, are unchecked. The calculated gaps are 0.11 to 0.14 eV under the measured ones in Hara's thesis (Kyoto University). So these values are this method's, and aren't known to be a real contact's.", "properties": {}}, "notes": ["with one cell, the barrier is that of the arrangement found, and another search could give a different one", "on this polar face the barrier is rough, as the potential's slope in the semiconductor's middle is followed in a straight line to the face", "every interface is clean and at 0 K; the search lets the outer 3 to 4 Å of each crystal mix, which for a reactive metal can take up most or all of the contact, as that may be only 11 Å thick", "the search is short and can miss the lowest arrangement, and the barriers have no image lowering or band bending", "the k-mesh is shifted to leave out the zone's centre, so states at a band's very edge aren't sampled; a negative barrier means that the Fermi level lies in the band, and its size is rough", "VASP supplied the band edges' small steps from the k-mesh to the true extrema, and the spin–orbit shift", "the search could add or remove outer atoms, so the element that meets the contact needn't be the one that usually ends this face"], "electron_barrier_eV": 0.94, "hole_barrier_eV": 2.2, "hse06_band_gap_eV": 3.14, "interface_energy_J_per_m2": 1.77, "interface_energy_with_no_reservoir_J_per_m2": 2.34, "values_are": "means over the cells", "cells_without_a_result": 0, "barrier_standard_error_eV": 0.27, "barrier_standard_error_is": "from the 0.27 eV by which such a contact's cells usually scatter", "chemical_potentials_against_the_elements_eV": {"Si": -0.36, "C": -0.36, "Y": -2.03, "Se": -2.03}, "cells": [{"contact_face": "(111)", "contact_strains_percent": [-0.1, -0.1], "area_angstrom2": 57.4, "formula": "C63Se16Si63Y18", "electron_barrier_eV": 0.94, "hole_barrier_eV": 2.2, "interface_energy_J_per_m2": 1.77, "rough_electron_barrier_at_the_opposite_face_eV": 2.49, "k_mesh": [4, 4, 1], "largest_force_eV_per_angstrom": 0.053, "relaxation_settled": true, "thickest_mixed_layer_angstrom": 0.0, "contact_atoms": 34, "contact_atoms_over_3.6_angstrom_from_the_semiconductors": 28, "structure_from_the_learned_potential": {"lattice_angstrom": [[-1.538, 7.991, 0.0], [-6.152, -5.327, 0.0], [-0.012, -0.845, 38.734]], "species": ["Se", "Se", "Se", "Se", "Y", "Y", "Y", "C", "C", "C", "C", "C", "C", "C", "Si", "Si", "Si", "Si", "Si", "Si", "Si", "C", "C", "C", "C", "C", "C", "C", "Si", "Si", "Si", "Si", "Si", "Si", "Si", "C", "C", "C", "C", "C", "C", "C", "Si", "Si", "Si", "Si", "Si", "Si", "Si", "C", "C", "C", "C", "C", "C", "C", "Si", "Si", "Si", "Si", "Si", "Si", "Si", "C", "C", "C", "C", "C", "C", "C", "Si", "Si", "Si", "Si", "Si", "Si", "Si", "C", "C", "C", "C", "C", "C", "C", "Si", "Si", "Si", "Si", "Si", "Si", "Si", "C", "C", "C", "C", "C", "C", "C", "Si", "Si", "Si", "Si", "Si", "Si", "Si", "C", "C", "C", "C", "C", "C", "C", "Si", "Si", "Si", "Si", "Si", "Si", "Si", "C", "C", "C", "C", "C", "C", "C", "Si", "Si", "Si", "Si", "Si", "Si", "Si", "Y", "Y", "Y", "Se", "Se", "Se", "Se", "Y", "Y", "Y", "Y", "Se", "Se", "Se", "Se", "Y", "Y", "Y", "Y", "Se", "Se", "Se", "Se", "Y", "Y", "Y", "Y"], "cartesian_positions_angstrom": [[-2.249, 4.739, -14.293], [-4.529, -1.657, -14.295], [-5.54, 2.223, -14.293], [-1.54, 0.882, -13.982], [-4.144, 1.04, -12.118], [-1.896, 6.542, -12.118], [-6.26, -2.254, -12.118], [-6.155, -0.003, -10.629], [-3.068, 5.389, -10.424], [-4.678, -2.687, -10.422], [-4.567, 2.62, -10.423], [-3.076, 0.017, -10.338], [-0.02, -0.008, -10.342], [-1.528, 2.649, -10.339], [-4.617, 4.438, -9.958], [-4.608, -0.928, -9.817], [-6.126, 1.799, -9.819], [-1.579, 4.449, -9.818], [-3.035, 1.806, -9.692], [-1.591, -0.867, -9.696], [-6.149, -3.609, -9.695], [-4.616, 4.438, -7.939], [-4.635, -0.888, -7.898], [-6.145, 1.755, -7.899], [-1.528, 4.453, -7.898], [-1.545, -0.888, -7.82], [-3.073, 1.778, -7.818], [-6.152, -3.56, -7.819], [-6.128, 3.544, -7.265], [-3.093, -1.797, -7.264], [-3.086, 3.574, -7.264], [-4.616, 0.878, -7.25], [-6.158, -1.773, -7.249], [-1.532, 6.216, -7.25], [-1.539, 0.886, -7.202], [-1.538, 0.887, -5.322], [-3.075, 3.559, -5.356], [-6.154, -1.774, -5.349], [-1.534, 6.215, -5.349], [-3.084, -1.78, -5.356], [-4.615, 0.883, -5.349], [-6.144, 3.546, -5.356], [-6.145, -3.553, -4.73], [-1.538, 4.441, -4.73], [-4.615, -0.89, -4.73], [-6.15, 1.774, -4.73], [-1.541, -0.894, -4.73], [-3.079, 1.78, -4.73], [-4.613, 4.438, -4.732], [-6.152, -3.552, -2.836], [-1.538, 4.44, -2.836], [-4.614, -0.888, -2.836], [-6.152, 1.776, -2.836], [-1.538, -0.888, -2.836], [-3.076, 1.776, -2.836], [-4.614, 4.44, -2.836], [-4.614, -2.664, -2.205], [-6.152, 0.0, -2.205], [-3.076, 0.0, -2.205], [-4.614, 2.664, -2.205], [0.0, 0.0, -2.205], [-1.538, 2.664, -2.205], [-3.076, 5.327, -2.205], [-4.614, -2.664, -0.312], [-6.152, 0.0, -0.312], [-3.076, 0.0, -0.312], [-4.614, 2.664, -0.312], [0.0, 0.0, -0.312], [-1.538, 2.664, -0.312], [-3.076, 5.327, -0.312], [-6.152, -3.552, 0.312], [-1.538, 4.44, 0.312], [-4.614, -0.888, 0.312], [-6.152, 1.776, 0.312], [-1.538, -0.888, 0.312], [-3.076, 1.776, 0.312], [-4.614, 4.44, 0.312], [-6.152, -3.552, 2.199], [-1.538, 4.44, 2.199], [-4.614, -0.888, 2.199], [-6.152, 1.776, 2.199], [-1.538, -0.888, 2.199], [-3.076, 1.776, 2.199], [-4.614, 4.44, 2.199], [-1.538, 0.888, 2.83], [-3.076, 3.552, 2.83], [-6.152, -1.776, 2.83], [-1.538, 6.215, 2.83], [-3.076, -1.776, 2.83], [-4.614, 0.888, 2.83], [-6.152, 3.552, 2.83], [-1.539, 0.886, 4.731], [-3.071, 3.554, 4.731], [-6.155, -1.775, 4.732], [-1.537, 6.218, 4.73], [-3.076, -1.77, 4.731], [-4.616, 0.893, 4.731], [-6.148, 3.551, 4.731], [-6.152, -3.556, 5.341], [-1.537, 4.447, 5.353], [-4.619, -0.883, 5.341], [-6.155, 1.775, 5.353], [-1.533, -0.889, 5.352], [-3.076, 1.778, 5.341], [-4.608, 4.444, 5.34], [-4.607, 4.444, 7.233], [-6.149, -3.557, 7.233], [-4.619, -0.885, 7.235], [-1.523, -0.89, 7.258], [-1.539, 4.454, 7.26], [-6.16, 1.766, 7.26], [-3.076, 1.776, 7.258], [-1.514, 2.68, 7.826], [-3.072, -0.028, 7.829], [-4.638, 2.678, 7.83], [-4.612, -2.664, 7.842], [-3.086, 5.333, 7.902], [-7.681, 2.672, 7.904], [-6.147, -0.01, 7.906], [-4.616, -2.662, 9.699], [-1.535, 2.683, 9.757], [-3.057, -0.016, 9.762], [-4.634, 2.66, 9.766], [-3.116, 5.345, 9.822], [-7.658, 2.687, 9.824], [-6.148, -0.039, 9.831], [-3.076, 1.774, 9.958], [-6.127, -3.472, 10.446], [-4.698, 4.427, 10.453], [-4.555, -0.95, 10.452], [-1.598, 4.437, 10.459], [-6.126, 1.733, 10.47], [-1.506, -0.844, 10.475], [-6.138, -0.676, 12.833], [-7.074, 3.088, 12.867], [-3.766, 5.698, 12.871], [-4.644, -2.62, 14.506], [-2.274, 3.985, 14.576], [-1.617, 0.024, 14.581], [-5.38, 1.427, 14.586], [-1.559, 6.248, 16.255], [-4.615, 3.611, 16.231], [-0.778, 2.236, 16.244], [-3.885, -0.402, 16.245], [-6.914, 3.144, 17.884], [-3.881, 5.814, 17.888], [-6.172, -0.863, 17.888], [-3.094, 1.826, 17.882], [-2.33, 4.061, 19.558], [-5.389, 1.359, 19.556], [-1.545, 0.034, 19.516], [-4.643, -2.64, 19.564], [-1.543, 6.302, 21.202], [-4.631, 3.586, 21.256], [-0.835, 2.243, 21.195], [-3.824, -0.437, 21.195], [-3.122, 1.734, 22.871], [-6.169, -0.853, 22.76], [-3.78, 5.82, 22.866], [-6.99, 3.209, 22.869]]}, "structure_relaxed_in_r2scan": {"lattice_angstrom": [[-1.538, 7.991, 0.0], [-6.152, -5.327, 0.0], [0.027, -0.825, 38.794]], "species": ["Se", "Se", "Se", "Se", "Y", "Y", "Y", "C", "C", "C", "C", "C", "C", "C", "Si", "Si", "Si", "Si", "Si", "Si", "Si", "C", "C", "C", "C", "C", "C", "C", "Si", "Si", "Si", "Si", "Si", "Si", "Si", "C", "C", "C", "C", "C", "C", "C", "Si", "Si", "Si", "Si", "Si", "Si", "Si", "C", "C", "C", "C", "C", "C", "C", "Si", "Si", "Si", "Si", "Si", "Si", "Si", "C", "C", "C", "C", "C", "C", "C", "Si", "Si", "Si", "Si", "Si", "Si", "Si", "C", "C", "C", "C", "C", "C", "C", "Si", "Si", "Si", "Si", "Si", "Si", "Si", "C", "C", "C", "C", "C", "C", "C", "Si", "Si", "Si", "Si", "Si", "Si", "Si", "C", "C", "C", "C", "C", "C", "C", "Si", "Si", "Si", "Si", "Si", "Si", "Si", "C", "C", "C", "C", "C", "C", "C", "Si", "Si", "Si", "Si", "Si", "Si", "Si", "Y", "Y", "Y", "Se", "Se", "Se", "Se", "Y", "Y", "Y", "Y", "Se", "Se", "Se", "Se", "Y", "Y", "Y", "Y", "Se", "Se", "Se", "Se", "Y", "Y", "Y", "Y"], "cartesian_positions_angstrom": [[-2.295, 4.768, -14.33], [-4.578, -1.7, -14.352], [-5.532, 2.214, -14.337], [-1.566, 0.874, -14.1], [-4.191, 1.04, -12.066], [-1.848, 6.492, -12.058], [-6.226, -2.18, -12.05], [-6.149, 0.001, -10.646], [-3.067, 5.382, -10.414], [-4.662, -2.683, -10.411], [-4.569, 2.632, -10.413], [-3.068, 0.017, -10.346], [-0.016, -0.0, -10.349], [-1.53, 2.649, -10.349], [-4.612, 4.441, -9.931], [-4.587, -0.925, -9.802], [-6.126, 1.817, -9.804], [-1.587, 4.439, -9.802], [-3.03, 1.806, -9.692], [-1.587, -0.862, -9.697], [-6.148, -3.607, -9.696], [-4.613, 4.439, -7.936], [-4.632, -0.882, -7.893], [-6.147, 1.757, -7.894], [-1.523, 4.453, -7.894], [-1.543, -0.884, -7.826], [-3.07, 1.778, -7.824], [-6.153, -3.558, -7.825], [-6.13, 3.55, -7.265], [-3.088, -1.794, -7.265], [-3.085, 3.572, -7.264], [-4.615, 0.884, -7.247], [-6.154, -1.773, -7.247], [-1.534, 6.217, -7.248], [-1.538, 0.888, -7.207], [-1.538, 0.888, -5.323], [-3.074, 3.561, -5.355], [-6.154, -1.774, -5.346], [-1.535, 6.216, -5.347], [-3.085, -1.779, -5.355], [-4.615, 0.886, -5.346], [-6.144, 3.546, -5.355], [-6.146, -3.553, -4.731], [-1.538, 4.442, -4.73], [-4.616, -0.889, -4.73], [-6.15, 1.775, -4.73], [-1.542, -0.892, -4.731], [-3.078, 1.781, -4.731], [-4.614, 4.44, -4.733], [-6.152, -3.552, -2.836], [-1.538, 4.44, -2.836], [-4.614, -0.888, -2.836], [-6.152, 1.776, -2.836], [-1.538, -0.888, -2.836], [-3.076, 1.776, -2.836], [-4.614, 4.44, -2.836], [-4.614, -2.664, -2.205], [-6.152, 0.0, -2.205], [-3.076, 0.0, -2.205], [-4.614, 2.664, -2.205], [0.0, 0.0, -2.205], [-1.538, 2.664, -2.205], [-3.076, 5.327, -2.205], [-4.614, -2.664, -0.312], [-6.152, 0.0, -0.312], [-3.076, 0.0, -0.312], [-4.614, 2.664, -0.312], [0.0, 0.0, -0.312], [-1.538, 2.664, -0.312], [-3.076, 5.327, -0.312], [-6.152, -3.552, 0.312], [-1.538, 4.44, 0.312], [-4.614, -0.888, 0.312], [-6.152, 1.776, 0.312], [-1.538, -0.888, 0.312], [-3.076, 1.776, 0.312], [-4.614, 4.44, 0.312], [-6.152, -3.552, 2.199], [-1.538, 4.44, 2.199], [-4.614, -0.888, 2.199], [-6.152, 1.776, 2.199], [-1.538, -0.888, 2.199], [-3.076, 1.776, 2.199], [-4.614, 4.44, 2.199], [-1.538, 0.888, 2.83], [-3.076, 3.552, 2.83], [-6.152, -1.776, 2.83], [-1.538, 6.215, 2.83], [-3.076, -1.776, 2.83], [-4.614, 0.888, 2.83], [-6.152, 3.552, 2.83], [-1.539, 0.884, 4.73], [-3.073, 3.552, 4.73], [-6.154, -1.775, 4.733], [-1.538, 6.216, 4.732], [-3.074, -1.774, 4.733], [-4.617, 0.89, 4.73], [-6.151, 3.55, 4.733], [-6.153, -3.555, 5.344], [-1.539, 4.444, 5.353], [-4.616, -0.885, 5.343], [-6.156, 1.774, 5.353], [-1.534, -0.89, 5.354], [-3.076, 1.776, 5.337], [-4.61, 4.44, 5.344], [-4.611, 4.44, 7.235], [-6.152, -3.554, 7.234], [-4.615, -0.885, 7.233], [-1.525, -0.889, 7.26], [-1.543, 4.451, 7.256], [-6.16, 1.766, 7.258], [-3.076, 1.776, 7.244], [-1.521, 2.68, 7.838], [-3.071, -0.024, 7.84], [-4.637, 2.67, 7.84], [-4.614, -2.663, 7.851], [-3.091, 5.331, 7.907], [-7.678, 2.676, 7.908], [-6.148, -0.016, 7.904], [-4.614, -2.663, 9.696], [-1.551, 2.69, 9.764], [-3.048, -0.005, 9.77], [-4.633, 2.639, 9.771], [-3.124, 5.347, 9.817], [-7.647, 2.695, 9.822], [-6.148, -0.054, 9.811], [-3.076, 1.775, 9.956], [-6.135, -3.452, 10.467], [-4.706, 4.408, 10.468], [-4.546, -0.951, 10.472], [-1.61, 4.461, 10.478], [-6.138, 1.695, 10.47], [-1.482, -0.841, 10.472], [-6.141, -0.667, 12.813], [-7.144, 3.006, 12.788], [-3.686, 5.65, 12.809], [-4.629, -2.652, 14.491], [-2.268, 3.982, 14.599], [-1.623, 0.006, 14.588], [-5.366, 1.416, 14.582], [-1.544, 6.248, 16.242], [-4.608, 3.594, 16.263], [-0.77, 2.235, 16.27], [-3.875, -0.403, 16.274], [-6.92, 3.129, 17.878], [-3.859, 5.803, 17.887], [-6.173, -0.863, 17.89], [-3.088, 1.807, 17.886], [-2.315, 4.042, 19.534], [-5.387, 1.362, 19.534], [-1.539, 0.035, 19.515], [-4.643, -2.646, 19.542], [-1.532, 6.299, 21.207], [-4.613, 3.602, 21.25], [-0.816, 2.261, 21.215], [-3.826, -0.425, 21.211], [-3.104, 1.767, 22.905], [-6.162, -0.838, 22.822], [-3.782, 5.832, 22.898], [-6.97, 3.2, 22.892]]}}], "notes_on_the_results": {"notes": ["the search could add or remove atoms at the chemical potentials given, as if from a reservoir, and the interface energy includes what that gained; had the two crystals been their only source, with pure elements left over, the same cells would give 2.34 J/m², or less if those elements reacted in turn"]}, "run_times": ["structure search with the learned potential PET-MAD (160 atoms): 579 s on 16 vCPUs (AMD EPYC).", "r²SCAN relaxation in our DFT code (160 atoms): 201 s on 16 vCPUs (Intel Xeon).", "r²SCAN single point in our DFT code (160 atoms): 431 s on 16 vCPUs (AMD EPYC)."]}